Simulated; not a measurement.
{"formula": "HfAu3", "space_group": "Pmmn", "property": "electron–phonon coupling and superconductivity", "method": {"name": "Harmonic phonons and their coupling to the electrons by linear response in r²SCAN, without spin–orbit coupling, and then the isotropic Eliashberg equations, with an assumed μ* of 0.13, the conventional value (arXiv:cond-mat/9604124), which we take at the phonons' root mean square energy", "program": "dft", "known_error": "In our tests on 39 superconductors it gave 0.3 to 5.5 times the measured transition temperature, and typically 1.3 times, on 20 its λ was typically 1.5 times the value inferred from experiment, and a few metals that hardly superconduct, or don't, got transitions of up to 12 K."}, "notes": ["The mesh of phonons stands for a supercell 11 Å wide. The electrons' smearing of 0.4 eV, with which the phonons were calculated, can hide a weak charge-density wave. For the sums over the Fermi surface, the phonons and their coupling were interpolated onto a much denser mesh.", "With an eighth of the points on the mesh for the Fermi surface, λ comes out within 1%, and the transition within 0.1 K. The full mesh's density of states is within 3% of the converged one. The phonons' own mesh wasn't refined. At q = (0, 0.5, 0), q = (0, 0.5, 0.5), q = (0.5, 0.5, 0) and q = (0.5, 0.5, 0.5) in the reciprocal axes of the cell that is given, where a distortion would double the primitive cell, the phonons are merely interpolated, so an instability there could be missed.", "Spin–orbit coupling is left out, which may matter with Au.", "A transition temperature of zero means that none was found down to 0.1 K.", "Our own script gets the gap at 0 K, which is Δ and not 2Δ, from the isotropic transition by Mitrović's fit, the coherence length from that gap, and the penetration depth from λ and the plasma energy, as means over directions for a crystal without defects."], "caution": "Some of these results are doubtful; see the notes after them.", "values": {"electron_phonon_coupling_lambda": 0.39, "lambda_by_the_element_that_moves": {"Hf": 0.09, "Au": 0.3}, "three_lowest_branches_share_of_lambda_percent": 29, "most_strongly_coupled_share_of_the_zone_that_gives_half_of_lambda_percent": 46, "superconducting_temperature_K": 0.13, "superconducting_temperature_at_other_mu_star_K": {"0.10": 0.32, "0.16": 0}, "superconducting_temperature_anisotropic_K": 0.15, "superconducting_temperature_by_mcmillans_formula_K": 0.14, "superconducting_temperature_by_allen_and_dynes_formula_K": 0.15, "superconducting_gap_meV": 0.019, "london_penetration_depth_nm": 49, "coherence_length_nm": 5000, "sommerfeld_coefficient_with_phonon_enhancement_mJ_per_K2_per_mol_of_formula_units": 5.2, "states_of_both_spins_at_fermi_level_per_eV_per_atom": 0.4, "plasma_energy_eV": 4.8, "root_mean_square_fermi_speed_1e6_m_per_s": 0.63, "coupling_weighted_logarithmic_mean_phonon_energy_meV": 9.1, "coupling_weighted_root_mean_square_phonon_energy_meV": 11, "lambda_times_mean_square_phonon_energy_meV2": 44, "phonon_energy_below_which_half_of_lambda_lies_meV": 9.1, "highest_phonon_energy_meV": 20}, "structure": {"origin_choice": 2, "cell": {"a": 4.825, "b": 6.06, "c": 4.915}, "sites": [["Hf", "2a", 0.25, 0.25, 0.1605], ["Au", "2b", 0.25, 0.75, 0.1558], ["Au", "4e", 0.25, 0.5021, 0.6633]], "relaxed_in": "r²SCAN", "starting_structure": "a calculated one from the Materials Project"}, "ground_state": {"method": "r²SCAN", "program": "dft", "energy_above_hull_meV_per_atom": 0, "magnetic_order": "none"}, "notes_on_the_results": {"notes": ["The anisotropic transition temperature is from equations that let the gap vary over the Fermi surface, and follow the density of states away from the Fermi level. At a quarter of that temperature, the middle 90% of the states at the Fermi level have gaps of 0.016 to 0.030 meV, a spread of 66% of their mean. With a transition under 1 K, that spread is unsure, and isn't among the values."]}, "run_times": {"this_property": ["r²SCAN single point, 2 runs (8 atoms): 12 s (72 k-points) and 19 s (588 k-points) on 4 vCPUs (Intel Xeon).", "r²SCAN relaxation (8 atoms, 240 k-points, 2 steps): 16 s on 4 vCPUs (Intel Xeon 6975P-C).", "r²SCAN DFPT electron–phonon coupling with its ground state, Boltzmann resistivity and Eliashberg equations (8 atoms, 216 k-points, 8-point q-mesh, 4,096-point fine k- and q-mesh): 47 min on 60 vCPUs (Intel Xeon).", "Together these used 47 vCPU-hours."]}}